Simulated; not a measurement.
{"formula": "InAm2SbO7", "space_group": "Imma", "property": "band gap", "method": {"name": "HSE06, without phonons or spin–orbit coupling", "program": "our DFT code", "known_error": "We have no test on such magnets, and in our tests on four magnetic dioxides of actinides HSE06 missed the measured gap by 0.3 eV on average."}, "notes": ["With americium this gap may depend on the code: in our one test, of its diiodide, VASP's was 0.4 eV narrower than our DFT code's.", "HSE06 with spin–orbit coupling isn't set up here for magnets.", "Spin–orbit coupling, which is left out, splits a partly filled f shell, and may change this gap markedly.", "The remaining notes are on the crystal's structure and ground state.", "Nearly all the compounds of Am from which the hull is built are copies of like elements' compounds, so a missing competing phase is likelier than usual.", "A partly filled 5f shell has several states in r²SCAN, and a calculation can end in one that is up to 0.1 eV per atom above the lowest, with another gap and another ranking of the magnetic orders. In our tests against measurement, r²SCAN bound trivalent americium too weakly, by about 0.8 eV for each Am atom, and tetravalent by 0.4. So it can make americium divalent where it really isn't.", "The ground state's moments on americium are the spins alone, without the orbital moments that spin–orbit coupling brings. In trivalent americium, the usual kind, the orbital moment cancels the spin, so americium may really have no moment.", "r²SCAN puts the filled 5f levels of americium too high and the empty ones too low, so the real gap may be much wider than r²SCAN's, as it was by 1.5 to 2 eV in our tests of three dioxides.", "The ground state's two gaps alone don't show whether spin–orbit coupling has inverted the bands.", "r²SCAN can choose the wrong magnetic order, or give one to a crystal that really has none."], "values": {"band_gap_eV": 2.18, "gap_type": "direct", "valence_top_at": "Γ", "conduction_bottom_at": "Γ", "least_direct_gap_eV": 2.18, "band_gap_with_spin_orbit_eV": null}, "structure": {"cell": {"a": 7.402, "b": 7.589, "c": 10.595}, "sites": [["In", "4c", 0.25, 0.25, 0.25], ["Am", "4a", 0, 0, 0], ["Am", "4d", 0.25, 0.25, 0.75], ["Sb", "4b", 0, 0, 0.5], ["O", "4e", 0, 0.25, 0.1474], ["O", "4e", 0, 0.25, 0.565], ["O", "4e", 0, 0.25, 0.8721], ["O", "16j", 0.1974, 0.0287, 0.376]], "relaxed_in": "r²SCAN", "starting_structure": "a guess, made by putting other elements into another crystal's structure, with its cell estimated from like compounds, by learned potentials and a fit to DFT's volumes"}, "ground_state": {"method": "r²SCAN", "program": "our DFT code", "energy_above_hull_meV_per_atom": 0, "band_gap_eV": 0.32, "band_gap_with_spin_orbit_eV": 0.24, "magnetic_order": "ferromagnetic"}, "notes_on_the_results": {"notes": ["Both edges belong to the majority spin."]}, "run_times": {"this_property": ["Our DFT code, HSE06 single point with band energies, 2 runs (22 atoms, 3×3×3 k-mesh, bands at 5 k-points, spin-polarised): 6.7 to 9.2 min each on 16 vCPUs (Intel Xeon).", "Our DFT code, PBEsol+U single point, 2 runs (22 atoms, 2×2×2 k-mesh, spin-polarised): 19 to 25 s each on 4 vCPUs (Intel Xeon).", "Our DFT code, PBEsol+U search for the lowest filling of the orbitals (22 atoms, 2×2×2 k-mesh, spin-polarised, light settings): 26 s on 4 vCPUs (Intel Xeon).", "Together these used 4.3 vCPU-hours."]}}